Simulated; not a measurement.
{"series": "N in place of P at the dislocations of GaP", "what_changes": "the dislocation", "about": "These values are gathered from the members' own records, and the series may have further members that aren't given here. A pair of members is compared in the methods that have both. The methods disagree on it if two put it in opposite orders, each by more than any stated margin, and it's otherwise too close to tell if one is within that margin. Signs are counted likewise. A percentage is null where the mean size is within the margin. Agreement between methods doesn't show that they're right.", "quantities": [{"quantity": "the binding energy at the best place found, with the Fermi level at mid-gap unless a note says otherwise, in eV (positive for attraction)", "methods_and_checks": ["Plane-wave PAW DFT, on periodic arrays of dislocations 1 to 4 nm apart. r²SCAN relaxed the structures, and the other methods are single points. This kind of calculation missed its small check against measurements. In Si, r²SCAN binds neutral O 44% and neutral B 90% more strongly than measured, and neutral Au 53% more weakly, though measurements average over sites. A weaker check of sites, mostly against images of nitride alloys, passed with 9 of 10: in eight cases in GaN, AlN and diamond (four from one experiment) r²SCAN puts the solute on the observed side of the core, as its size alone would, and in GaN it picks the dislocation that gathers more Al, but not the one that gathers more Mg. Binding energies in other hosts, and the charge levels, are unchecked."], "members": [{"member": "90° Shockley partial (Ga core; double period)", "r²SCAN": 0.54, "HSE06": 0.56, "dielectric-dependent r²SCAN hybrid": 0.56}, {"member": "90° Shockley partial (P core; double period)", "note": "In r²SCAN the clean cell would itself take up charge at that Fermi level, so the neutral line isn't the true reference there.", "r²SCAN": 0.84, "HSE06": 0.86}, {"member": "30° Shockley partial (Ga core)", "r²SCAN": 0.41, "HSE06": 0.43, "dielectric-dependent r²SCAN hybrid": 0.43}, {"member": "30° Shockley partial (P core)", "note": "Its charge is −2 at the core and 0 in the perfect crystal. Its record lists doubts."}, {"member": "perfect 60° dislocation (Ga core)", "r²SCAN": 0.89, "HSE06": 0.91, "dielectric-dependent r²SCAN hybrid": 0.93}, {"member": "perfect 60° dislocation (P core)", "r²SCAN": 1.06, "HSE06": 1.08, "dielectric-dependent r²SCAN hybrid": 1.11}, {"member": "Lomer edge dislocation (Ga core)", "note": "Its record lists doubts.", "r²SCAN": 1.01, "HSE06": 1.03, "dielectric-dependent r²SCAN hybrid": 1.05}, {"member": "Lomer edge dislocation (P core)", "note": "Its record lists doubts.", "r²SCAN": 1.63, "HSE06": 1.66, "dielectric-dependent r²SCAN hybrid": 1.7}, {"member": "perfect screw dislocation (glide set)", "r²SCAN": 0.38, "HSE06": 0.38, "dielectric-dependent r²SCAN hybrid": 0.4}]}]}